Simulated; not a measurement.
{"property": "capture of carriers at a defect's level", "host": "β-Si₃N₄", "formula": "Si3N4", "space_group": "P6_3/m", "defect": "Ge on a site of Si next to a vacancy of N", "symbol": "Ge_Si–v_N", "level": "(-2/-3)", "lies_on": "site 2 of N's 2 kinds (3 Si at a mean 1.74 Å in the crystal)", "method": "Every value is calculated by DFT, and not measured, in our plane-wave PAW DFT code. Each is under its method's name: the screened hybrid HSE06; DD-r²SCAN, which is r²SCAN with a share of 1/ε∞ = 0.248 of unscreened exact exchange; the middle-range hybrid HISS; or plain r²SCAN, whose gap is too narrow. The cell has 168 sites, on r²SCAN's lattice, with one mean-value k-point and smooth cutoffs centred on 480 eV (HSE06 and HISS) and 510 eV (DD-r²SCAN and r²SCAN). Each charge's start came from a search of many sites, shapes and spins in r²SCAN and HSE06, on an earlier build. HSE06 relaxed those starts. To find two states that a downhill path joins, one charge's structure is then given the other charge and relaxed. Each method relaxed both states at those spins, and followed each along the line through the minima, with closed shells kept unpolarised. Lower electronic states were searched for at both minima's structures, and not at the other points. The points take a looser SCF tolerance than the default, which moved a test's energy by under 0.2 meV. Where the carrier leaves its orbital on the defect, the difference of the two curves is extended as a straight line. Levels have Kumagai and Oba's correction (Phys. Rev. B 89, 195205), and count from that method's own band edges. The ions beyond the cell are added, as a second vibration that a point charge displaces, to the relaxation energies, Huang–Rhys factors, light, barriers and cross-sections. Cross-sections follow Alkauskas, Yan and Van de Walle (Phys. Rev. B 90, 075202), on each method's anharmonic curves. All take HSE06's electron–phonon coupling with the bands within 26 meV of the edge, uncorrected for the cell's charge, and a point charge's Sommerfeld factor at HSE06's harmonic mean mass. That analysis is by our own code. There is no spin–orbit coupling, dispersion term, vibrational entropy or narrowing of the gap by vibrations.", "lab_check": {"result": "This kind missed most of the marks that were set before it was compared with measurements. Only its levels passed. The figures are HSE06's, mostly for Si, Ge and GaN, and no gate oxide or silicon nitride was checked.", "levels": "Passed in HSE06 and DD-r²SCAN, and missed in the other two. 55 of 57 were found, and missed by 0.13 eV on average (10% of the gap), and by up to 0.67. DD-r²SCAN's missed by 0.13, HISS's by 0.18 and r²SCAN's by 0.28. Differences within a host missed by 0.14 eV, which is 90% of their mean size, though those over 0.2 eV had the right sign in 93% of pairs. The only three in oxides (Ga₂O₃ and ZnO) were all about 0.4 eV too shallow (34 to 71% of their depth). HSE06's gaps of GaN and AlN are 8% too narrow, and the other hybrids' 5 to 16% too wide. Oxides' gaps may be further off.", "relaxation_energies": "Missed. 20 were too large by 0.17 eV on average (53% of the measured mean), as an offset and not a factor, and the other hybrids' were larger still. In GaN about 0.07 eV of that comes from how the measured ones are defined. Changes within a host were good to 28%, and those over 0.1 eV had the right sign in 96% of pairs. Ten phonon energies were 37% too low, largely as they leave out the ions beyond the cell.", "light": "Missed. All 16 energies were too low, by 0.45 eV on average (17%; DD-r²SCAN's missed by 12% and HISS's by 11%) and by up to 1.3 in ZnO, though changes over 0.2 eV within a host all had the right sign. Ten widths in GaN were within 11% on average, but their order was unreliable.", "cross_sections": "Missed badly. 30 of 44 got a value. The 16 that release under three times their relaxation energy were off by a median factor of 10, and by up to 10⁵. The other 14 were off by a median factor of about 6,000, and by up to 10¹⁰ or more, nearly all too low, as were all 7 at attractive centres.", "barriers": "Missed. The cross-sections' own had a value for only 11, which missed by 0.02 eV on average, or as much as their size. Of the 16 classical barriers on the curves, 8 were under 0.1 eV, and the rest were 0.12 to 2.3 eV. So a high barrier or a small cross-section here doesn't show that the real capture is slow."}, "known_error": "A random sample, of 69 levels of 25 defects, was repeated in HSE06 in a cell about twice as large, at one k-point. In gaps over 2 eV the levels moved by 0.3% of the gap on average, the relaxation energies by 1.5% of their mean and the barriers by 5% of theirs. In narrower gaps those were 1.3%, 7% and 27%, the last mostly in a few cases. Cross-sections typically moved under twofold, but at worst by over 10⁵ (in Ge). By the later, fuller set of those repeats, about one in nine distances between the minima, and one in seven Huang–Rhys factors, moved by 10% or more. Searching 26 crossings in all coordinates changed their barriers by about 20% of their mean, and lowered 5 by over 0.1 eV. In a small cell, VASP's HSE06 repeated 172 sums of the two relaxation energies to 0.3% of their mean in the wider gaps, and to 0.5% in the narrower. In one more it ended in another electronic state, and was 55% higher. A barrier that rests on an extended curve is rough. Searching 61 defects again, with three times the random moves, found a lower state at 7 of their 183 stable charges (4%).", "definitions": "Q is the mass-weighted distance along the straight line from the higher charge's minimum (x = 0) to the lower's (x = 1). A charge's relaxation energy is its energy at the other's structure above its own minimum. Its phonon energy is from the cell's curvature along Q about that minimum, and its Huang–Rhys factor counts the phonons in its relaxation. A barrier on the curves is the least classical energy at which the two states meet, with the carrier at its band's edge. Tunnelling or a crossing off the line can make a real activation energy far lower, and a repulsive centre's field adds to it. Marcus's is (released − λ)²/4λ, for the mean relaxation energy λ, where the two are within twofold. A capture is inverted if it releases more than the final charge's relaxation energy. Light's energies are vertical ones, between the level and that band's edge. They're given where they lie in the gap and both charges keep the carrier on the defect, and don't show that it glows. A width is at half height, for a Gaussian. It takes one vibration along the line for all those in the cell, and so is narrower than they would give wherever soft and stiff ones both take part. A cross-section is for direct capture by many phonons alone, into one final structure, and is the coefficient over √(3kT/m), with the density-of-states mass. It leaves out capture through excited or hydrogen-like states, other vibrations, Auger capture and light, so a real one can be far larger. The carrier is taken to be in its band, though many oxides trap holes by themselves. A host's atom between the sites, with an empty site beside it, has sometimes just swung aside by about 1 Å, with its bonds whole. A small v is a vacancy.", "notes_with_values_in_HSE06_unless_they_name_another_method": ["Some of these results are doubtful; see the notes after them."], "band_gap_eV": {"HSE06": 5.77, "DD-r²SCAN": 6.95, "HISS": 6.62, "r²SCAN": 4.99}, "level_above_valence_band_eV": {"HSE06": 4.87, "DD-r²SCAN": 5.54, "HISS": 5.48, "r²SCAN": 4.25}, "distance_between_the_minima_u½Å": {"HSE06": 2.31, "DD-r²SCAN": 2.41, "HISS": 2.35, "r²SCAN": 2.57}, "longest_move_of_an_atom_Å": {"HSE06": 0.23, "DD-r²SCAN": 0.23, "HISS": 0.25, "r²SCAN": 0.24}, "part_of_each_relaxation_energy_from_ions_beyond_the_cell_eV": 0.21, "states": [{"charge": -2, "net_spin_μB": 1, "structure_in_HSE06": "One Ge lies 0.65 Å from a 4-fold site of Si, with 3 N at 2.01 to 2.15 Å and 2 Si at 2.43 to 2.44 Å. A 3-fold site of N is empty, 1.10 Å from the Ge.", "relaxation_energy_eV": {"HSE06": 1.06, "DD-r²SCAN": 1.11, "HISS": 1.14, "r²SCAN": 1.04}, "phonon_energy_meV": {"HSE06": 38, "DD-r²SCAN": 38, "HISS": 40, "r²SCAN": 34}, "Huang_Rhys_factor": {"HSE06": 24.0, "DD-r²SCAN": 25.0, "HISS": 25.0, "r²SCAN": 26.0}}, {"charge": -3, "net_spin_μB": 0, "structure_in_HSE06": "One Ge lies 0.75 Å from a 4-fold site of Si, with 3 N at 2.17 to 2.34 Å and 2 Si at 2.39 Å. A 3-fold site of N is empty, 1.10 Å from the Ge.", "relaxation_energy_eV": {"HSE06": 0.97, "DD-r²SCAN": 1.02, "HISS": 1.05, "r²SCAN": 0.93}, "phonon_energy_meV": {"HSE06": 34, "DD-r²SCAN": 33, "HISS": 35, "r²SCAN": 30}, "Huang_Rhys_factor": {"HSE06": 24.0, "DD-r²SCAN": 26.0, "HISS": 26.0, "r²SCAN": 26.0}}], "electron_capture": {"reaction": "Ge_Si–v_N(-2) + e⁻ → Ge_Si–v_N(-3)", "centre": "repulsive", "energy_released_eV": {"HSE06": 0.9, "DD-r²SCAN": 1.41, "HISS": 1.14, "r²SCAN": 0.73}, "barrier_on_the_curves_eV": {"HSE06": 0.0, "DD-r²SCAN": 0.05, "HISS": 0.0, "r²SCAN": 0.01}, "Marcus's_barrier_eV": {"HSE06": 0.0, "DD-r²SCAN": 0.03, "HISS": 0.0, "r²SCAN": 0.02}, "emitted_light_eV": {"DD-r²SCAN": 0.4, "HISS": 0.1}, "absorbed_light_that_frees_the_carrier_eV": {"HSE06": 1.96, "DD-r²SCAN": 2.52, "HISS": 2.28, "r²SCAN": 1.78}, "doubts_on_the_cross_section": "The coupling along the line is very weak, as it is where symmetry forbids it, so other vibrations, or a band just past the edge, may carry the capture. A point charge overstates the repulsion of so heavy or weakly screened a carrier.", "direct_multiphonon_cross_section_at_300_K_cm²": {"HSE06": 6.7e-23, "DD-r²SCAN": 2.8e-23, "HISS": 6.7e-23, "r²SCAN": 6e-23}, "its_range_among_the_hybrids_in_decades": 0.4, "in_HSE06": {"coupling_eV_per_u½Å": 0.0008, "coupling_taken_at": "Ge_Si–v_N(-3)", "Sommerfeld_factor_at_300_K": 1.1e-05, "coefficient_at_300_K_cm³_per_s": 9.3e-16, "cross_section_cm²": {"150 K": 2.4e-24, "450 K": 3e-22}, "its_activation_energy_near_300_K_eV": 0.11}}, "hole_capture": {"reaction": "Ge_Si–v_N(-3) + h⁺ → Ge_Si–v_N(-2)", "centre": "attractive", "energy_released_eV": {"HSE06": 4.87, "DD-r²SCAN": 5.54, "HISS": 5.48, "r²SCAN": 4.25}, "barrier_rests_on_an_extended_curve_in": "HSE06, DD-r²SCAN, HISS and r²SCAN", "barrier_on_the_curves_eV": {"HSE06": "over 2.5", "DD-r²SCAN": "over 2.5", "HISS": "over 2.5", "r²SCAN": "over 2.5"}, "Marcus's_barrier_eV": {"HSE06": "over 2.5", "DD-r²SCAN": "over 2.5", "HISS": "over 2.5", "r²SCAN": "over 2.5"}, "emitted_light_eV": {"HSE06": 3.81, "DD-r²SCAN": 4.43, "HISS": 4.34, "r²SCAN": 3.21}, "its_width_at_0_K_eV": {"HSE06": 0.56, "DD-r²SCAN": 0.57, "HISS": 0.58, "r²SCAN": 0.54}, "absorbed_light_that_frees_the_carrier_eV": {"DD-r²SCAN": 6.56, "HISS": 6.53}, "doubts_on_the_cross_section": "In HSE06 the capture releases over three times its relaxation energy, where one vibration gives far too little, and other routes usually take over. An attractive centre often captures much faster through its hydrogen-like states.", "direct_multiphonon_cross_section_at_300_K_cm²": {"HSE06": "under 1e-24", "DD-r²SCAN": "under 1e-24", "HISS": "under 1e-24", "r²SCAN": "under 1e-24"}, "in_HSE06": {"coupling_eV_per_u½Å": 0.0052, "coupling_taken_at": "Ge_Si–v_N(-2)", "Sommerfeld_factor_at_300_K": 62.0}}, "agreement_between_methods": {"the_level_lies": {"in the gap's upper half": "HSE06, DD-r²SCAN, HISS and r²SCAN"}, "the_lower_barrier_on_the_curves_is": {"the electron's": "HSE06, DD-r²SCAN, HISS and r²SCAN"}, "the_electron's_capture_is": {"not inverted": "HSE06 and r²SCAN", "inverted": "DD-r²SCAN and HISS"}, "the_hole's_capture_is": {"inverted": "HSE06, DD-r²SCAN, HISS and r²SCAN"}, "range_of_λ_among_the_hybrids_as_percent_of_its_mean": 8}, "atoms_in_HSE06": {"orbital_that_takes_the_carrier": "By Löwdin's projections at x = 0.5 and one k-point, which can make like atoms differ, it has 41% on Ge1 (mostly s), 11% on Si2 (mostly p), 11% on Si1 (mostly p), 8% on N2 (mostly p) and 8% on N3 (mostly p), and 2% on the half of the atoms that is furthest from the defect.", "bonds_and_near_distances_that_change_most_Å_from_-2_to_-3": ["N3–Ge1 2.149 → 2.336", "N2–Ge1 2.149 → 2.333", "N1–Ge1 2.014 → 2.172", "Si2–Si1 3.048 → 2.930", "Si1–Ge1 2.435 → 2.393", "Si2–Ge1 2.435 → 2.393", "Si2–N4 1.747 → 1.781"], "shortest_distances_between_a_vacancy's_neighbours_Å": ["Si–Ge 2.43 → 2.39 (3.05 in the perfect crystal)", "Si–Ge 2.44 → 2.39 (3.05 in the perfect crystal)", "Si–Si 3.05 → 2.93 (2.91 in the perfect crystal)"], "columns": "atom | place at x = 0, in Å from the defect's middle | move to x = 1, in Å | moments at x = 0 and 1, in μB | Bader charges likewise", "nearest_atoms": ["Ge1 | 0.41 0.37 0.00 | -0.15 0.12 0.00 | 0.32 0.00 | 1.07 0.71", "Si1 | -1.05 -0.84 1.52 | 0.00 -0.03 -0.06 | 0.11 0.00 | 2.10 1.99", "Si2 | -1.05 -0.84 -1.52 | 0.00 -0.03 0.06 | 0.11 0.00 | 2.10 1.99", "N1 | 2.24 -0.45 0.00 | -0.02 0.02 0.00 | -0.01 0.00 | -2.19 -2.21", "N2 | 1.03 1.66 1.60 | 0.18 0.09 0.12 | 0.08 0.00 | -2.24 -2.29", "N3 | 1.03 1.66 -1.60 | 0.18 0.09 -0.12 | 0.08 0.00 | -2.24 -2.29", "N4 | -0.38 -0.37 -3.07 | 0.01 -0.01 0.03 | 0.00 0.00 | -2.42 -2.41"]}, "curves_in_HSE06": {"columns": "x | Q in u½Å | the cell's energy in eV above its own minimum, of Ge_Si–v_N(-2) | of Ge_Si–v_N(-3). Brackets mark a point that the curve leaves out, as one charge's electrons are changing their state there or before it, and a dash one that wasn't obtained.", "points": ["-1.76 | -4.07 | 2.619 | –", "-1.20 | -2.77 | 1.358 | (3.336)", "-0.79 | -1.82 | 0.602 | 2.350", "-0.39 | -0.91 | 0.148 | 1.466", "0.00 | 0.00 | 0.000 | 0.762", "0.25 | 0.58 | 0.058 | 0.427", "0.50 | 1.16 | 0.226 | 0.188", "0.75 | 1.73 | 0.494 | 0.046", "1.00 | 2.31 | 0.853 | 0.000", "1.43 | 3.31 | 1.656 | 0.133", "1.92 | 4.44 | 2.791 | 0.586", "2.44 | 5.64 | (3.983) | 1.386", "3.00 | 6.94 | – | 2.591"]}, "repeats": {"HSE06_in_84_sites_at_one_k_point": {"level_above_valence_band_eV": 4.81, "distance_u½Å": 2.35, "relaxation_energies_eV": [1.08, 0.99], "barriers_eV": {"electron": 0.0, "hole": "over 2.5"}, "sum_of_that_cell's_own_two_relaxation_energies_at_those_structures_eV": {"HSE06 in our DFT code": 1.555, "HSE06 in VASP 6.6.1, at 600 eV": 1.553}}}, "host_crystal": {"primitive_cell_Å": ["0.0000 0.0000 -2.9061", "3.8027 -6.5865 0.0000", "-7.6055 0.0000 0.0000"], "supercell_matrix": [[0, 2, 1], [0, 1, -1], [-4, -1, 0]], "nearest_image_Å": 13.2, "means_over_directions_in_r²SCAN": {"optical_permittivity": 4.02, "static_permittivity": 7.75, "mean_longitudinal_optical_phonon_meV": 130}, "masses_of_one_band_and_valley_in_HSE06": {"electron": {"density_of_states": 0.71, "harmonic_mean": 0.47}, "hole": {"density_of_states": 1.0, "harmonic_mean": 0.96}}}, "notes_on_the_results": {"notes_with_values_in_HSE06_unless_they_name_another_method": ["This Ge_Si–v_N(-3) lies 0.11 eV above the lowest that was found at that charge, and so is metastable. The level between the two charges' lowest states is at 4.75 eV from the valence band's edge."]}, "run_times": ["HSE06 relaxation and search for lower electronic states in our DFT code, 4 runs (167 atoms): 16 to 23 s each on one H200.", "HSE06 in our DFT code: both charges' relaxations, the points of both curves, and the searches for lower electronic states, 2 runs (83 to 167 atoms): 74 to 140 s each on one H200.", "HSE06 relaxation of the perfect supercell, and band edges in the primitive cell, in our DFT code, 2 runs (84 to 168 atoms): 14 to 27 s each on one H200.", "HSE06 electron–phonon couplings with the band edges in our DFT code (167 atoms): 84 s on one H200.", "DD-r²SCAN in our DFT code: both charges' relaxations, the points of both curves, and the searches for lower electronic states (167 atoms): 204 s on one H200.", "DD-r²SCAN relaxation of the perfect supercell, and band edges in the primitive cell, in our DFT code (168 atoms): 17 s on one H200.", "HISS in our DFT code: both charges' relaxations, the points of both curves, and the searches for lower electronic states (167 atoms): 199 s on one H200.", "HISS relaxation of the perfect supercell, and band edges in the primitive cell, in our DFT code (168 atoms): 37 s on one H200.", "r²SCAN in our DFT code: both charges' relaxations, the points of both curves, and the searches for lower electronic states (167 atoms): 344 s on 32 vCPUs (AMD EPYC).", "r²SCAN relaxation of the perfect supercell, and band edges in the primitive cell, in our DFT code (168 atoms): 12 s on 32 vCPUs (AMD EPYC)."]}